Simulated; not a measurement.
{"formula": "RbMgBO3", "space_group": "P2_13", "property": "lattice thermal conductivity", "of": {"temperature_K": 300}, "method": {"name": "the phonons' Boltzmann equation with three-phonon, four-phonon and isotope scattering, and wave-like tunnelling between branches, on forces from r²SCAN", "program": "The DFT code, phono3py 4.13 and FourPhonon 1.3, with our own scripts for the force constants", "known_error": "In our test of r²SCAN near 300 K on 44 crystals that are bonded in three dimensions, it lay typically 13% above single crystals' measured values and 50% above polycrystals', and one in ten was off by a factor of 2."}, "notes": ["The crystal is taken as perfectly ordered, and any mixing of its elements on one kind of site, as in a solid solution, would usually lower the conductivity, and greatly if their masses differ widely.", "The conductivity is a mean over directions, for the perfect lattice as it is at 0 K, whether or not that survives to this temperature.", "The force constants were fitted to the forces in 58 randomly displaced supercells, with Born charges found by perturbation theory with r²SCAN.", "The strongest bonds set the cubic forces' share, which says little of a loosely held atom.", "The carriers' medians are weighted by the heat that each mode carries, and that of the free path needn't be the product of the other two. These medians follow whichever modes still carry the heat, so more scattering can raise them.", "Branches are counted from the lowest at each wavevector.", "The phonons' mesh has 343 wavevectors, and a listed mode's share of the heat is that of all its equivalent wavevectors together. The modes nearest Γ also stand for the longer waves that the mesh misses, so their shares, and those of the lowest frequencies, depend on the mesh.", "Tunnelling between branches is in the conductivity, and is left out of the shares of the heat and of the medians.", "Wavevectors q are in the reciprocal axes of the conventional cell.", "The remaining notes are on the crystal's structure and ground state.", "The gap in r²SCAN is typically 20 to 30% too narrow, by our tests."], "structure": {"cell": {"a": 6.936}, "sites": [["Rb", "4a", 0.1079, 0.1079, 0.1079], ["Mg", "4a", 0.39, 0.39, 0.39], ["B", "4a", 0.8531, 0.8531, 0.8531], ["O", "12b", 0.0002, 0.347, 0.7797]], "relaxed_in": "r²SCAN", "starting_structure": "a calculated one from the Materials Project"}, "values": {"conductivity_W_per_m_K": 2.1, "isotopically_pure_conductivity_W_per_m_K": 2.1, "conductivity_in_100_nm_grains_W_per_m_K": 1.6, "frequency_below_which_heat_is_carried_in_100_nm_grains_cm-1": {"50%": 51, "90%": 181}, "percent_of_heat_by_the_lowest_three_branches_in_100_nm_grains": 75, "lattice_thermal_diffusivity_mm2_per_s": 1.0, "isochoric_heat_capacity_MJ_per_m3_K": 2.08, "heat_carriers": {"median_free_path_nm": 23, "median_speed_km_per_s": 2.5, "median_lifetime_ps": 7.2, "percent_of_heat_capacity_that_carries_half_the_heat": 0.45}, "frequency_below_which_heat_is_carried_cm-1": {"50%": 44, "90%": 136}, "percent_of_heat_by_frequency_cm-1": {"0 to 25": 15, "25 to 50": 40, "50 to 75": 30, "75 to 100": 3, "100 to 125": 2, "125 to 150": 1, "150 to 175": 2, "175 to 200": 2, "200 to 225": 1, "225 to 250": 1, "over 250": 4}, "percent_of_heat_by_branch": {"1": 29, "2": 27, "3": 27, "4": 3, "5": 0, "6": 0, "7 to 72": 14}, "modes_that_carry_the_most_heat": [{"branch": 3, "at": "q = (1/7, 0, 0)", "equivalent_wavevectors": 6, "frequency_cm-1": 35, "speed_km_per_s": 5.0, "lifetime_ps": 23, "percent_of_heat": 12.8}, {"branch": 2, "at": "q = (1/7, 0, 0)", "equivalent_wavevectors": 6, "frequency_cm-1": 21, "speed_km_per_s": 2.9, "lifetime_ps": 38, "percent_of_heat": 7.5}, {"branch": 1, "at": "q = (1/7, 0, 0)", "equivalent_wavevectors": 6, "frequency_cm-1": 20, "speed_km_per_s": 2.9, "lifetime_ps": 36, "percent_of_heat": 7.0}, {"branch": 3, "at": "q = (1/7, 1/7, 0)", "equivalent_wavevectors": 12, "frequency_cm-1": 51, "speed_km_per_s": 4.7, "lifetime_ps": 7.4, "percent_of_heat": 6.5}, {"branch": 2, "at": "q = (1/7, 1/7, 0)", "equivalent_wavevectors": 12, "frequency_cm-1": 29, "speed_km_per_s": 2.8, "lifetime_ps": 17, "percent_of_heat": 5.3}, {"branch": 1, "at": "q = (1/7, 1/7, 0)", "equivalent_wavevectors": 12, "frequency_cm-1": 25, "speed_km_per_s": 2.5, "lifetime_ps": 20, "percent_of_heat": 5.0}, {"branch": 2, "at": "q = (1/7, 1/7, 1/7)", "equivalent_wavevectors": 8, "frequency_cm-1": 33, "speed_km_per_s": 2.6, "lifetime_ps": 15, "percent_of_heat": 2.5}, {"branch": 3, "at": "q = (1/7, 1/7, 1/7)", "equivalent_wavevectors": 8, "frequency_cm-1": 61, "speed_km_per_s": 4.3, "lifetime_ps": 5.7, "percent_of_heat": 2.4}], "heat_capacity_weighted_anharmonic_linewidth_percent_of_frequency": 3.2, "cubic_forces_at_classical_thermal_displacements_percent_of_harmonic": 14, "four_phonon_percent_of_heat_carrying_phonons_scattering": 8, "tunnelling_percent_of_conductivity": 15}, "ground_state": {"method": "r²SCAN", "program": "dft", "energy_above_hull_meV_per_atom": 0, "magnetic_order": "none"}, "notes_on_the_results": {"notes": ["The conductivity would be 7% higher without four-phonon scattering, and unchanged in the relaxation-time approximation.", "Our own correction for the longest sound waves, which phono3py's mesh samples poorly, gives 16% of the conductivity.", "The grains' walls are taken to scatter every phonon. The conductivity in grains includes 0.32 W/(m K) of tunnelling, which was calculated again with the walls' scattering added to the modes' widths.", "Tunnelling isn't calculated again for the mean values without four-phonon scattering and with one isotope of each element, but is held at 0.32 W/(m K).", "By the fitted force constants, the lowest optical mode at Γ is 83 cm⁻¹, with 96% of its kinetic energy on Rb; and the lowest mode of the waves that double the cell, at X, is 63 cm⁻¹, moving the atoms mostly across the wavevector, with 70% of its kinetic energy on Rb and 18% on O. A mode can be low because its atoms are heavy, so these shares needn't show which atom is held most loosely.", "A separate calculation of its harmonic spectrum, by frozen waves, found no imaginary mode at its own wavevectors."]}, "run_times": {"this_property": ["Drawing of randomly displaced supercells: 3 s on 4 vCPUs (AMD EPYC).", "r²SCAN single point, 62 runs: from 7 s (72 atoms, 4 k-points) to 27 s (120 atoms, 2×2×2 k-mesh) on 16 vCPUs, summing to 13 min.", "r²SCAN DFPT permittivity and Born charges with their ground state (24 atoms, 32 k-points, further k-points of its own for the field's response): 11 s on 16 vCPUs (AMD EPYC).", "phono3py and FourPhonon, phonon Boltzmann transport with three-phonon scattering and randomly sampled four-phonon processes, after a fit of force constants to given forces (24 atoms, 343 three-phonon q-points): 2.4 min on 16 vCPUs (AMD EPYC).", "Together these used 4.2 vCPU-hours."]}}